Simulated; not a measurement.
{"formula": "MgGaSnS4", "space_group": "Imma", "property": "electric field gradients and quadrupole couplings", "method": {"name": "r²SCAN", "program": "dft", "known_error": "In our tests on 74 crystals, 83 quadrupole couplings of various elements lay typically 10% from the measured ones, and within 25% four times in five, though small ones can be far off."}, "notes": ["The gradients are for atoms at rest. Vzz is the tensor's principal value of largest size. A coupling is the size of eQVzz/h, for the isotope's tabulated quadrupole moment Q (Stone, IAEA, INDC(NDS)-0833, 2021). A site's number counts its element's sites in the structure's order.", "Spin–orbit coupling is left out, which can move the gradients at and beside Sn. In our tests it moved some heavy elements' by next to nothing, and Bi's in Bi₂Se₃ by over half."], "caution": "Some of these results are doubtful; see the notes after them.", "values": {"sites": {"Mg": {"Vzz_1e21_V_per_m2": 0.43, "asymmetry": 0.01, "isotope": "25Mg", "quadrupole_coupling_size_MHz": 2.06, "highest_NQR_line_MHz": 0.617}, "Ga": {"Vzz_1e21_V_per_m2": 3.17, "asymmetry": 0.71, "Vzz_axis": "along b", "isotope": "69Ga", "quadrupole_coupling_size_MHz": 13.1, "highest_NQR_line_MHz": 7.08}, "Sn": {"Vzz_1e21_V_per_m2": -1.75, "asymmetry": 0.36}, "S1": {"Vzz_1e21_V_per_m2": 10.6, "asymmetry": 0.48, "isotope": "33S", "quadrupole_coupling_size_MHz": 17.8, "highest_NQR_line_MHz": 9.22}, "S2": {"Vzz_1e21_V_per_m2": 11.6, "asymmetry": 0.56, "isotope": "33S", "quadrupole_coupling_size_MHz": 19.4, "highest_NQR_line_MHz": 10.2}}}, "structure": {"cell": {"a": 7.38, "b": 7.549, "c": 10.638}, "sites": [["Mg", "4a", 0, 0, 0], ["Ga", "4e", 0, 0.25, 0.6203], ["Sn", "4c", 0.25, 0.25, 0.25], ["S", "8h", 0, 0.0058, 0.7551], ["S", "8i", 0.2409, 0.25, 0.0001]], "relaxed_in": "r²SCAN", "starting_structure": "a calculated one from the Alexandria database"}, "ground_state": {"method": "r²SCAN", "program": "dft", "energy_above_hull_meV_per_atom": 94, "magnetic_order": "none"}, "notes_on_the_results": {"notes": ["By Löwdin's projections, Ga's p orbital along the axis of Vzz holds 0.52 electrons, and the two across it 0.56 each on average. These counts move charge from anions to cations, so they compare only between sites with like neighbours, and to about 0.03 electron. In our tests an imbalance of under 0.2 electron followed the gradient poorly.", "At Mg, Sn, S1 and S2, a coarser mesh of k-points may change the gradient by up to a quarter, or by 0.04 × 10²¹ V/m² where it is small."]}, "run_times": {"this_property": ["r²SCAN single point with electric field gradients, 2 runs (14 atoms): 8 s (9×9×9 k-mesh) and 10 s (300 k-points) on 16 vCPUs (AMD EPYC).", "r²SCAN single point (14 atoms, 300 k-points): 13 s on 16 vCPUs (Intel Xeon).", "Together these used 8.3 vCPU-minutes."]}}